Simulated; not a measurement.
{"formula": "TiTa3", "space_group": "P4/mmm", "property": "optical response and colour of a metal", "method": {"name": "r²SCAN", "program": "dft", "known_error": "In our tests on 21 metals, its reflectance near 633 nm missed the measured one by 4 percentage points in the median, but by 19 to 28 in copper, TiN and AuAl₂, and in an earlier test by 38 in VN."}, "notes": ["The spectrum is that of independent particles, without local fields or spin–orbit coupling. The free electrons' damping isn't calculated, but taken as 0.1 eV. The transitions between bands are smeared by 0.1 eV, and their lifetimes, which would smooth peaks and dips, are left out.", "A reflectance is a flat surface's at normal incidence, and the colour is that of its mirror reflection in daylight. They and ε are means over polarisations. The film is free-standing and has that mean ε, and the sunlight is AM1.5G. The sphere is far smaller than the wavelength, and a value for a range is a mean over photon energy. The dip is the lowest clear local minimum from 390 to 750 nm, and its place is only rough.", "These are the figures of the magnetic order that is given, and can change much with that order. The plasma energy and colour can be far off if the moments are false.", "The lowest plasmon is taken as the first energy at which ε₁ rises through zero with an ε₂ under 2, or under 5 if that zero is sharp. The strongest peak of energy loss can lie far higher. Over 8 eV ε₁ often grazes zero, so the plasmon can be many eV wide, and another zero could have counted. Its energy hasn't been tested against measurement.", "The remaining notes are on the crystal's structure and ground state.", "r²SCAN can give a metal moments that are too large, or that the real one lacks, and can choose the wrong order."], "structure": {"cell": {"a": 4.665, "c": 3.279}, "sites": [["Ti", "1a", 0, 0, 0], ["Ta", "1c", 0.5, 0.5, 0], ["Ta", "2e", 0, 0.5, 0.5]], "relaxed_in": "r²SCAN", "starting_structure": "a calculated one from the Alexandria database"}, "values": {"unscreened_plasma_energy_of_free_electrons_eV": 6.25, "least_unscreened_plasma_energy_over_polarisations_eV": 6.13, "polarisation_of_plasmon_and_onset": "none, as they are those of the mean ε", "lowest_plasmon_eV": 13.86, "interband_onset_eV": null, "reflectance_percent": {"450 nm": 41, "550 nm": 35, "633 nm": 58, "650 nm": 63}, "permittivity_at_633_nm": {"ε1": -5.6, "ε2": 7.4}, "dip_in_reflectance": {"wavelength_nm": 530, "reflectance_percent": 35}, "interband_ε2": {"0.5 eV": 130, "0.75 eV": 58, "1 eV": 30, "1.25 eV": 17, "1.5 eV": 12, "2 eV": 6.8, "3 eV": 15, "5 eV": 17}, "plasmonic_quality_−ε1/ε2_at_633_nm": 0.75, "colour_CIELAB": {"L*": 69, "a*": 16, "b*": -1, "C*": 16}, "sunlight_absorbed_by_an_opaque_piece_percent": 34, "daylight_through_a_10_nm_film_percent": 46, "width_of_hyperbolic_range_eV": 0.0, "absorption_of_a_small_sphere_in_water_um2_per_um3": {"400 to 700 nm": 19, "700 to 1350 nm": 3.6}, "mean_interband_ε2_from_800_to_2500_nm": 41}, "ground_state": {"method": "r²SCAN", "program": "dft", "energy_above_hull_meV_per_atom": 63, "magnetic_order": "antiferromagnetic"}, "notes_on_the_results": {"notes": ["The free electrons' plasma energy is 6.25 eV (6.1 across c and 6.5 along c). The mean ε₁ first rises through zero at 2.19 eV, but with an ε₂ of 7.7 that is too damped to count as a plasmon. The lowest zero that is sharp, or has little loss, is the plasmon at 13.86 eV.", "Up to 8 eV, the mean ε₂ of the transitions between bands has local peaks of 16 at 3.3 eV and 18 at 5.2 eV. It is already over 1 at 0.3 eV, the lowest energy that is looked at, so no onset is given. A clear window, in which it stays under 1 just above the plasmon, is looked for only where the plasmon lies under 5 eV.", "Between 0.5 and 5 eV, a small sphere of it in water absorbs with its most prominent peak at 2.05 eV, where its cross-section for each volume is 30 μm² per μm³ and ε is −3.3 + 7.3i. The sphere's plasmon needs ε₁ near −3.5 and a small ε₂.", "From 5.02 eV to 5.09 eV, ε₁ is negative for one polarisation and positive for another. But to count as hyperbolic it has to be larger in size than ε₂ in both, and no such range is 0.05 eV wide. Within that stretch it comes nearest at 5.04 eV, where ε is 0.31 + 17i across c and −0.26 + 17i along c."]}, "run_times": {"this_property": ["r²SCAN single point with independent-particle optics (8 atoms, 1,372 k-points, 139 bands, k·p interpolation between the k-points, spin-polarised): 2.7 min on 16 vCPUs (Intel Xeon)."]}}